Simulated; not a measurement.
{"formula": "InAlSb2", "space_group": "P-4m2", "property": "point defect", "of": {"defect": "Cr on In's site"}, "method": {"name": "HSE06 supercell at one k-point, with the atoms held where r²SCAN+rVV10 left them after a search in PBEsol, and corrected for its size", "program": "VASP 6.6.1, with our DFT code for the band gap and the permittivities, and pydefect 0.10.1 for the correction", "known_error": "Twelve levels of V to Ni in five semiconductors, none an oxide or halide, lay 0.2 eV too near the valence band on average and up to 0.75."}, "notes": ["Charges from +3 to −3 were calculated, in a supercell of 48 atoms whose images lie 11.8 Å apart. There, at one mean-value k-point, away from Γ, VASP relaxed 40 defect structures with PBEsol, and then, with r²SCAN+rVV10, the best at each charge that the defect held. A relaxation stops, often at its first step in the second functional, once it is predicted to gain under 4 meV more in the first or 8 meV in the second, and that gain is counted. One that runs out of steps may have up to 50 meV left. The size correction (after Kumagai and Oba) uses a static permittivity of 13.5 to 13.8 by axis.", "Only the nearest neighbours are listed, so longer bonds may be left out.", "The remaining notes are on the crystal's structure and ground state.", "Without spin–orbit coupling, a narrow gap in r²SCAN+rVV10 of a compound of Sb, Te, Hg or Tl can be too wide as well as too narrow.", "With spin–orbit coupling a gap in r²SCAN+rVV10 is usually too narrow, so it needn't be nearer the real one than the gap without."], "caution": "Some of these results are doubtful; see the notes after them.", "values": {"host_band_gap_eV": 1.26, "stable_charges": [0, -1, -2], "transition_levels": [{"charges": "0/-1", "above_valence_band_eV": 0.41, "below_conduction_band_eV": 0.85}, {"charges": "-1/-2", "above_valence_band_eV": 1.25, "below_conduction_band_eV": 0.01}]}, "structure": {"cell": {"a": 4.476, "c": 6.34}, "sites": [["In", "1a", 0, 0, 0], ["Al", "1c", 0.5, 0.5, 0.5], ["Sb", "2g", 0, 0.5, 0.2669]], "relaxed_in": "r²SCAN+rVV10", "starting_structure": "a calculated one from the Materials Project"}, "ground_state": {"method": "r²SCAN+rVV10", "program": "our DFT code", "energy_above_hull_meV_per_atom": 8, "magnetic_order": "none"}, "notes_on_the_results": {"notes": ["VASP then ran HSE06 on six of the defect's structures and on the perfect cell, with the atoms held. Those are the states that were stable in r²SCAN or might become so, with any other spin that lay lowest in PBEsol but that neither of the two could hold, and the hybrid hasn't tested any other charge. The valence-band top is the perfect cell's highest level, moved by r²SCAN's step from its k-point to the true top, and the gap of 1.3 eV is HSE06's by our DFT code. These values leave out spin–orbit coupling, which narrows the ground state's gap by 0.22 eV.", "As the Fermi level rises through the gap, the defect's charge goes from 0 to −1, then −2. (0/−1) lies 0.41 eV above the valence-band top and 0.85 eV below the conduction-band bottom. (−1/−2) lies 1.25 eV above the valence-band top and 0.01 eV below the conduction-band bottom. No positive state was found to be stable in the gap (though the crossing (+1/0) lies only 0.30 eV inside the valence band).", "Counting from the valence-band top, the study from r²SCAN+rVV10's energies, in the same gap, has (0/−1) at 0.53 eV; (−1/−2) at 1.17 eV.", "At a charge of 0, with three unpaired electrons and 84% of the atoms' spin on one Cr, it has 4 Sb at 2.68 Å, where In had 4 Sb at 2.81 Å. At a charge of −1, with four unpaired electrons and 91% of the atoms' spin on one Cr, it has 4 Sb at 2.68 to 2.71 Å, where In had 4 Sb at 2.81 Å. At a charge of −2, with five unpaired electrons and 92% of the atoms' spin on one Cr, it has 4 Sb at 2.69 Å, where In had 4 Sb at 2.81 Å.", "In HSE06 some of the charge is in a band at a charge of +3 and −3, so those are left out.", "At a charge of +1 at least one starting structure didn't settle, or rearranged the whole cell, and is left out. Where Cr has a partly filled d or f shell, its levels are less sure, since its structures and spins come from semilocal functionals, and a hybrid too can misplace such a shell. That near the conduction-band bottom, and at so high a charge, (−1/−2) may not lie in the gap at all, given the error of the correction for the cell's size.", "The remaining notes are on the crystal's structure and ground state.", "The crystal lies 8 meV per atom above another structure of this formula, one from Alexandria in space group I-42d."]}, "run_times": {"this_property": ["Our DFT code, r²SCAN single point, 2 runs (4 atoms): 3 s (294 k-points) and 6 s (72 k-points) on 4 vCPUs.", "Our DFT code, r²SCAN single point with band energies, 3 runs (4 atoms): from 4 s (245 k-points, bands at 4 k-points) to 13 s (72 k-points, bands at 66 k-points) on 4 vCPUs (Intel Xeon), summing to 27 s.", "Our DFT code, HSE06 single point with band energies (4 atoms, 108 k-points, bands at 2 k-points): 17 s on 16 vCPUs (AMD EPYC).", "Our DFT code, r²SCAN DFPT Γ-point phonons, permittivity and Born charges with their ground state (4 atoms, 245 k-points, further k-points of its own for the field's response): 78 s on 4 vCPUs (Intel Xeon Platinum 8488C).", "pydefect, finite-size charge corrections, 48 runs: 2 to 3 s each on 4 vCPUs, summing to 2.0 min.", "Its runs, timed or not, include those on the perfect crystal, and the semilocal search for the defect's structures."]}}